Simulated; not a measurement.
{"formula": "RbCeNiS3", "space_group": "Cmcm", "property": "band gap and magnetic moments under pressure", "method": {"name": "r²SCAN+rVV10, from cells of slightly less and more volume with the shape and atoms relaxed, at 0 K", "program": "dft", "known_error": "In our tests of r²SCAN on nine mostly stiff crystals without moments, the gap's dE/d ln V was on average 1.0 eV from the measured one and its dE/dP 7 meV per GPa, though a soft crystal's error per GPa can be many times that, and those tests say nothing of a magnet's slopes."}, "notes": ["The remaining notes are on the crystal's structure and ground state.", "r²SCAN leaves the 4f electron of trivalent Ce at the Fermi level, which can make an insulator a metal. A partly filled 4f shell has several states in r²SCAN, and a calculation can end in one that is up to 0.1 eV per atom above the lowest.", "r²SCAN's large moments can open a gap in a chalcogenide or pnictide of Fe, Co or Ni that is really a metal, as FeSe is, though a real gap may also be over twice as wide.", "r²SCAN+rVV10 can choose the wrong magnetic order, or give one to a crystal that really has none."], "caution": "Some of these results are doubtful; see the notes after them.", "structure": {"cell": {"a": 4.025, "b": 13.964, "c": 10.541}, "sites": [["Rb", "4c", 0, 0.2612, 0.25], ["Ce", "4a", 0, 0, 0], ["Ni", "4c", 0, 0.536, 0.25], ["S", "4c", 0, 0.9528, 0.25], ["S", "8f", 0, 0.3774, 0.5673]], "relaxed_in": "r²SCAN+rVV10", "starting_structure": "a calculated one from the Alexandria database"}, "values": {"gap_slope_with_pressure_meV_per_GPa": -18.5, "gap_slope_with_log_volume_eV": 0.59, "least_direct_gap_slope_with_log_volume_eV": 0.61, "log_moment_slope_with_log_volume": 0.89, "hydrostatic_bulk_modulus_GPa": 31.8}, "ground_state": {"method": "r²SCAN+rVV10", "program": "dft", "energy_above_hull_meV_per_atom": 28, "band_gap_eV": 0.48, "magnetic_order": "antiferromagnetic", "kind_of_order_is_decided_in_this_method": false}, "notes_on_the_results": {"notes": ["With 2% less and more volume (steps of 0.02 in ln V), and the shape and atoms relaxed, in the same magnetic order, the pressure changes by +0.67 and −0.60 GPa, which is a bulk modulus of 31.8 GPa. Each 1% of volume changes a by 0.17%, b by 0.68% and c by 0.16%.", "The r²SCAN+rVV10 gap changes by −12 meV when squeezed and by +12 meV when stretched, so dE/d ln V is 0.59 eV and dE/dP is −18.5 meV per GPa.", "The gap stays direct, so the least direct gap has nearly the same slope.", "The integral of the spin density's size, which is 0.21 μB per atom, changes by −1.75% when squeezed and by +1.81% when stretched, so d ln m/d ln V is 0.89.", "A slope of under 1 eV in the volume is within the method's error, so even its sign is unsure.", "The remaining notes are on the crystal's structure and ground state.", "The magnetic order is undecided, since the lowest states are too close to rank with confidence.", "The gap depends on the order: in r²SCAN+rVV10 and on the same k-points, another state, with a net moment of 1.0 μB per formula unit, has a gap that is 0.28 eV narrower.", "Its Ce comes out tetravalent, with no moment, which is doubtful in a compound without N, O, F or Cl: in our tests Ce was trivalent in all 30 such compounds that had a gap and a measured structure, though most of their formulas ask for that. So the real crystal, if it exists, may have moments on Ce, and then a narrower gap or none, whatever the method's usual error."]}, "run_times": {"this_property": ["r²SCAN+rVV10 relaxation in a fixed cell, 7 runs (24 atoms, 72 k-points, spin-polarised): from 4.7 min (1 step) to 13 min (6 steps) on 16 vCPUs (Intel Xeon), summing to 55 min.", "r²SCAN+rVV10 single point with band energies, 3 runs (24 atoms, 72 k-points, spin-polarised): from 40 s to 54 s (both of those: bands at 17 k-points) on 16 vCPUs (Intel Xeon), summing to 2.4 min.", "Together these used 15 vCPU-hours."]}}